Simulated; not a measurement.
{"formula": "NiCr2TiO6", "space_group": "R3", "property": "piezoelectric response", "method": {"name": "r²SCAN+U (U = 2.4 eV on Ni, 1 eV on Cr and 1.4 eV on Ti), from the Berry phases and stresses of strained cells, the Born charges and the vibrations at Γ, at 0 K, with those charges from Berry phases, and with the electronic permittivity in HSE06, in its magnetic order", "program": "dft", "known_error": "In our tests of r²SCAN on three crystals like wurtzite, d₃₃ was 2 to 20% from the measured one, and a soft crystal's coefficients, or those whose electrons' and atoms' parts largely cancel, can be much further off; none of those tests was on a magnet."}, "notes": ["Perturbation theory here doesn't take r²SCAN with spin, so the electronic permittivity, on which k² and g rest in part, is HSE06's. In our tests HSE06's electronic permittivity was 5% below the measured one in MnO, and 7 to 25% below PBEsol+U's in four oxides.", "The coefficients are the independent ones of one domain, in Voigt's notation, with x along a and y in the plane of a and b. e is for a held strain, and d for a free crystal. Both change sign in the inverted crystal.", "The remaining notes are on the crystal's structure and ground state.", "In our tests on oxides, the gap in r²SCAN with a U missed measured ones by 0.5 eV on average, and was about as often too wide as too narrow.", "r²SCAN+U can choose the wrong magnetic order, or give one to a crystal that really has none."], "caution": "Some of these results are doubtful; see the notes after them.", "structure": {"cell": {"a": 5.01, "c": 13.675}, "sites": [["Ni", "3a", 0, 0, 0], ["Cr", "3a", 0, 0, 0.2029], ["Cr", "3a", 0, 0, 0.6997], ["Ti", "3a", 0, 0, 0.4987], ["O", "9b", 0.0013, 0.3136, 0.1072], ["O", "9b", 0.0416, 0.6777, 0.2697]], "relaxed_in": "r²SCAN+U (U = 2.4 eV on Ni, 1 eV on Cr and 1.4 eV on Ti)", "starting_structure": "a calculated one from the Alexandria database"}, "values": {"largest_longitudinal_e_C_per_m2": 0.83, "largest_longitudinal_d_pC_per_N": 3.3, "largest_shear_d_pC_per_N": 6.3, "size_of_hydrostatic_d_pC_per_N": 1.2, "largest_longitudinal_g_mV_m_per_N": 25.4, "largest_thickness_coupling_k2_percent": 1.4, "largest_shear_thickness_coupling_k2_percent": 3.5, "largest_clamped_film_e31f_C_per_m2": 0.77, "largest_harvesting_figure_GPa": 4.7, "e_C_per_m2": {"e11": 0.09, "e14": 0.24, "e15": -0.66, "e22": -0.28, "e31": -0.3, "e33": -0.19}, "d_pC_per_N": {"d11": 0.6, "d14": 2.2, "d15": -5.6, "d22": -1.3, "d31": -0.5, "d33": -0.1}, "elastic_constants_GPa": {"C11": 367, "C12": 162, "C13": 153, "C33": 328, "C44": 117, "C14": -3.3, "C15": 4.5}}, "ground_state": {"method": "r²SCAN+U", "program": "dft", "energy_above_hull_meV_per_atom": 16, "magnetic_order": "ferrimagnetic"}, "notes_on_the_results": {"notes": ["The longitudinal e is largest in size along (x, y, z) = (0.09, 0.84, 0.53), at −0.83 C/m². Of that, +0.08 comes from the electrons with the atoms held, and −0.91 from the atoms' shifts.", "A plate's most nearly longitudinal thickness vibration has a coupling k² of up to 1.4%, with the plate's normal along (x, y, z) = (0.10, 0.85, 0.52). Along it, the static permittivity with the cell held is 14.1, and the stiffness against stretching is 374 GPa. A shear thickness vibration's k² is up to 3.5%, with the normal along (x, y, z) = (1.00, 0.00, 0.05). Its motion is along (x, y, z) = (−0.07, −0.25, 0.97), with an e of 0.71 C/m² in size and a stiffness at zero field of 117 GPa. The static permittivity along that normal is 13.7.", "In a film that its substrate holds in the plane, the transverse coefficient e₃₁,f, which is the charge on its faces for a stretch in the plane, is up to 0.77 C/m² in size, with the film's normal along (x, y, z) = (0.32, 0.80, 0.50). With that normal, e₃₁,f is +0.77 C/m² for a stretch along (x, y, z) = (−0.66, −0.19, 0.73), against +0.17 for one across that. Of the +0.77, −0.06 comes from the electrons with the atoms held, and +0.83 from the atoms' shifts, to which the vibration at 461 cm⁻¹ (82% O and 10% Cr, by kinetic energy) gives +0.61. The harvesting figure e₃₁,f²/ε is up to 4.7 GPa, with the normal along (x, y, z) = (0.32, 0.81, 0.49), where the film's relative permittivity is 14.2.", "In size, the largest longitudinal d is 3.3 pC/N, along (x, y, z) = (0.12, 0.87, 0.49). The largest voltage coefficient g of a plate with electrodes on its faces, which is d over the free crystal's permittivity, both along its normal, is 25.4 mV m/N, along (x, y, z) = (0.12, 0.87, 0.48). The largest shear coefficient of any cut is 6.3 pC/N in size, with the field along (x, y, z) = (0.59, 0.80, −0.04), and the shear in a plane that contains the field. The hydrostatic coefficient, which is the polarisation that an equal pressure on all sides gives, is 1.2 pC/N in size. For a field along the polar axis, in whichever sense gives the larger result, the least of the three principal strain coefficients is 0.1 pC/N. That is no further from zero than its error of 0.8 pC/N, so its sign isn't settled.", "For comparison, the crystal was relaxed again and calculated wholly in PBEsol, with a U of 2.8 eV on Cr and 6.2 eV on Ni. Its volume there is 0.7% smaller. Its gap on the k-mesh is then 2.24 eV. That gives a largest longitudinal e of 0.94 C/m² and d of 4.0 pC/N. That relaxation, and any run in PBEsol with phonons or Berry phases, count in this record's times, but not in its values."]}, "run_times": {"this_property": ["r²SCAN+U finite-difference Γ-point phonons with their ground state (10 atoms, 162 k-points, spin-polarised): 2.0 min on 16 vCPUs (AMD EPYC).", "r²SCAN+U single point with Berry-phase polarisation, 6 runs (10 atoms, spin-polarised): from 16 s (6×6×6 k-mesh) to 44 s (5×5×5 k-mesh) on 4 vCPUs (AMD EPYC), summing to 3.3 min.", "r²SCAN+U single point with Berry-phase polarisation, 20 runs (10 atoms, 6×6×6 k-mesh, spin-polarised): 15 to 27 s each on 16 vCPUs (AMD EPYC), summing to 6.2 min.", "HSE06 single point (10 atoms, 50 k-points, spin-polarised): 18 s on 16 vCPUs (AMD EPYC).", "HSE06 DFPT permittivity and Born charges with their ground state (10 atoms, 50 k-points, further k-points of its own for the field's response, spin-polarised): 1.9 min on 16 vCPUs (AMD EPYC).", "PBEsol+U single point, 2 runs (10 atoms, spin-polarised): 11 s (98 k-points) and 22 s (432 k-points) on 4 vCPUs (AMD EPYC).", "PBEsol+U relaxation (10 atoms, 98 k-points, spin-polarised, 6 steps): 15 s on 4 vCPUs (AMD EPYC).", "PBEsol+U single point with band energies (10 atoms, 432 k-points, bands at 115 k-points, spin-polarised): 12 s on 16 vCPUs (AMD EPYC).", "PBEsol+U single point with band energies, 2 runs (10 atoms, 432 k-points, spin-polarised): 23 s (bands at 15 k-points) and 28 s (bands at 61 k-points) on 4 vCPUs (AMD EPYC).", "PBEsol+U DFPT Γ-point phonons, permittivity and Born charges with their ground state (10 atoms, 196 k-points, further k-points of its own for the field's response, spin-polarised): 49 s on 16 vCPUs (AMD EPYC).", "PBEsol+U single point with Berry-phase polarisation, 5 runs (10 atoms, 5×5×5 k-mesh, spin-polarised): 9 to 25 s each on 4 vCPUs (AMD EPYC), summing to 89 s.", "Together these used 3.5 vCPU-hours."]}}